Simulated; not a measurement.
{"material": "amorphous SiO₂/largely crystalline HfO₂ with an oxide layer of 75% Mg and 25% Ta", "family": "dipole layers between amorphous silica and largely crystalline hafnia", "design": {"dopant": "Mg", "codopant": "Ta", "share": 25}, "added_cations_1e14_per_cm2": {"Mg": 5.44, "Ta": 1.81}, "method": "Learned potentials made this structure. NEP89 quenched the two films, and PET-MAD relaxed them, and then, with every mass set to 25 u, melted the middle of the stack at 5000 K, held it at 3200 K for 4.5 ps, cooled it to 1400 K in 9 ps and then to 100 K, and relaxed it. r²SCAN at 500 eV (PAW, Γ point, dipole correction) then relaxed it for up to 12 steps, towards 0.12 eV/Å. Atoms tagged 0 stayed where the potentials put them, and those tagged 2 moved as one body. The undoped stacks' and crystalline oxides' values were calculated beforehand in the DFT code, with the same PAW files. A threshold shift is the vacuum step of a blank, which is the same stack with a layer of HfO₂, less this stack's.", "check_against_measurements": "This method missed its check: for six elements, differences between mean shifts were 0.32 V off, where 0.25 was allowed and predicting no change gives 0.44. That supports a large change's direction, and not its size. The other quantities are unchecked.", "limits": "There is no silicon channel, gate metal or fixed charge, and the layer was put at the interface by hand. The potentials have no explicit long-range electrostatics. PET-MAD's energies favour large dipoles more than r²SCAN's do, so it probably exaggerates differences between layers. The slab's free faces can set its gap. The melt's height is fixed by an assumed volume for each oxide, which the added thickness mostly repeats.", "note": "This is one small glass. Its step scatters from glass to glass by 0.6 to 1.2 V, depending on the layer, so only the mean of many is a prediction. A state's shares are as the DFT code divides it among the atoms, and another division would give other shares.", "zero_of_the_shifts": "The blank only adds HfO₂ to HfO₂, which should shift nothing, yet its vacuum step lies 0.26 ± 0.05 V from that of the stack with no layer, for an unknown cause. So the zero of these shifts is unsure by about that much, and those from the blank were mostly more negative than the measured ones.", "threshold_shift_of_all_cells_V": {"mean": -0.267, "standard_error": 0.081, "cells": 128, "mean_from_the_stack_with_no_layer": -0.003}, "r2SCAN": {"vacuum_step_hafnia_less_silica_eV": -1.498, "slab_gap_eV": 3.683, "highest_filled_state_shares": {"O": 0.94, "Si": 0.04, "Hf": 0.0, "Mg": 0.01, "Ta": 0.0}, "lowest_empty_state_shares": {"O": 0.35, "Si": 0.01, "Hf": 0.12, "Mg": 0.0, "Ta": 0.51}, "threshold_shift_V": -0.052, "largest_force_left_eV_per_angstrom": 0.092, "dopants": {"Mg": {"effective_coordination_number": 4.26, "oxygen_bond_angstrom": 2.003, "share_of_its_oxygens_on_Si": 0.52, "share_of_its_oxygens_on_Hf": 0.74}, "Ta": {"effective_coordination_number": 4.74, "oxygen_bond_angstrom": 1.934, "share_of_its_oxygens_on_Si": 0.27, "share_of_its_oxygens_on_Hf": 0.82}}, "Si_O_Si_bridges": 41, "oxygens_on_one_Si": 14, "O_O_bonds": 0}, "structure_from_the_learned_potentials": {"cell_angstrom": [10.5, 10.5, 29.0], "elements": "O O Si O O O O O O O Si O O O Si Si O O Si Si O O Si Si O O Si O Si Si O Si Si Si Si Si O Si Si O Si O Si O O O O O Si O O O O O O Si O O O O O O O Si O O Si O O O O O Hf O O Hf O O O O O Hf Hf Hf O Hf O O O O Hf O O O Hf O O Hf Hf O O O O O O O Hf O O O Hf Hf Hf O O O O O O O O Hf O O O Hf Hf Hf O Hf O Hf O O Hf O O O O Hf Hf Hf O O O O O Mg Mg O Mg O O Mg Mg O O Mg Ta O O Ta O", "tags": "0101110100101101000010010111110001110000000001010000111101111101111110002112122122111122222122111122112112122111211221212211211212222112112212211111111111111111111", "positions_angstrom": [[8.918, 8.432, 8.596], [3.253, 0.004, 12.442], [9.775, 1.052, 7.363], [7.873, 10.089, 10.362], [9.827, 8.268, 11.004], [5.574, 0.776, 11.258], [4.837, 8.443, 8.194], [5.114, 10.402, 14.968], [6.283, 1.078, 8.81], [0.777, 1.049, 6.775], [10.12, 6.914, 14.846], [5.702, 6.305, 5.766], [0.694, 0.491, 11.369], [4.948, 6.4, 10.152], [7.134, 6.383, 6.638], [2.068, 9.686, 13.194], [3.78, 4.45, 5.511], [2.109, 9.531, 5.651], [1.842, 8.138, 6.492], [5.511, 2.351, 8.165], [10.284, 8.504, 15.011], [2.535, 3.349, 7.465], [4.111, 5.93, 6.162], [8.805, 3.466, 10.657], [6.579, 3.515, 7.942], [9.947, 6.72, 13.247], [0.475, 1.427, 10.131], [3.156, 5.913, 11.944], [0.243, 7.373, 11.973], [8.509, 8.597, 10.158], [4.159, 5.885, 7.786], [8.142, 3.76, 7.664], [2.794, 3.078, 9.034], [6.783, 4.205, 16.413], [1.934, 4.944, 11.47], [6.48, 7.861, 12.221], [8.94, 2.442, 7.063], [2.239, 0.499, 6.349], [9.228, 8.556, 7.006], [8.087, 7.658, 6.236], [5.133, 6.892, 8.629], [8.111, 5.044, 6.639], [3.501, 2.99, 6.2], [4.367, 2.756, 9.234], [4.866, 2.257, 6.69], [10.292, 2.797, 10.816], [2.849, 6.98, 5.843], [5.054, 4.17, 11.996], [3.508, 9.333, 8.524], [3.264, 0.193, 7.63], [6.653, 6.576, 8.181], [2.259, 8.384, 8.061], [7.354, 7.68, 10.863], [0.756, 6.029, 11.201], [6.166, 2.563, 13.914], [4.428, 10.124, 11.423], [0.204, 7.961, 6.549], [2.357, 4.264, 10.056], [7.669, 2.176, 10.772], [5.696, 6.493, 12.64], [5.254, 8.861, 11.936], [1.447, 8.383, 12.425], [8.663, 4.085, 9.175], [6.886, 0.839, 10.286], [3.646, 9.776, 10.047], [8.272, 4.341, 11.834], [4.72, 5.682, 11.599], [1.877, 1.825, 9.442], [1.12, 0.253, 13.993], [9.102, 10.183, 6.754], [2.8, 1.732, 5.418], [9.939, 0.973, 8.983], [10.217, 8.182, 23.155], [4.444, 8.704, 18.38], [6.991, 5.141, 17.737], [6.717, 2.934, 23.158], [0.452, 2.775, 18.784], [1.47, 4.228, 23.53], [3.217, 1.459, 21.768], [5.04, 5.255, 19.926], [10.215, 9.434, 21.572], [3.217, 2.933, 23.156], [1.077, 9.62, 15.886], [1.769, 2.146, 17.315], [8.611, 0.152, 19.8], [10.247, 9.433, 19.461], [8.467, 1.788, 23.582], [3.217, 6.71, 21.77], [6.718, 6.709, 21.77], [8.466, 9.477, 23.53], [8.467, 5.597, 22.057], [1.338, 0.187, 19.88], [10.218, 6.712, 21.766], [1.466, 1.786, 23.58], [4.315, 9.351, 16.476], [6.546, 2.32, 19.069], [8.247, 0.815, 15.479], [6.802, 7.173, 15.218], [3.217, 8.183, 23.157], [4.967, 1.787, 23.581], [4.8, 0.356, 19.953], [8.826, 6.436, 15.742], [10.216, 1.46, 21.769], [9.961, 2.635, 13.956], [8.434, 5.229, 19.776], [4.968, 7.037, 23.582], [1.739, 4.186, 14.754], [6.716, 9.432, 21.573], [10.216, 4.184, 21.575], [8.174, 3.406, 16.234], [3.3, 4.644, 19.375], [6.338, 1.302, 15.382], [6.718, 8.182, 23.157], [1.447, 5.411, 19.931], [10.207, 5.857, 17.95], [4.963, 4.228, 23.53], [8.464, 4.229, 23.532], [3.413, 5.151, 14.654], [6.717, 1.46, 21.77], [3.284, 2.86, 18.567], [8.469, 7.036, 23.582], [4.967, 0.347, 22.057], [8.82, 7.848, 19.321], [2.859, 0.256, 17.416], [3.217, 4.183, 21.572], [3.13, 9.663, 19.431], [6.68, 0.413, 19.231], [1.466, 0.347, 22.055], [5.638, 3.049, 16.507], [4.967, 5.597, 22.058], [4.966, 9.477, 23.53], [8.466, 0.348, 22.057], [6.717, 4.182, 21.574], [1.684, 8.144, 19.562], [1.459, 7.007, 17.972], [1.465, 9.478, 23.528], [0.447, 3.489, 16.296], [2.435, 8.193, 16.704], [3.217, 9.432, 21.573], [10.217, 2.933, 23.158], [10.286, 4.399, 19.474], [1.466, 5.598, 22.058], [1.466, 7.037, 23.582], [4.922, 7.64, 15.582], [7.27, 7.83, 17.084], [1.637, 3.85, 12.693], [7.281, 8.191, 13.586], [3.063, 7.01, 15.09], [4.95, 4.116, 14.117], [2.7, 8.977, 14.553], [0.688, 1.827, 12.738], [2.709, 2.674, 15.621], [0.128, 8.822, 17.601], [6.697, 4.225, 19.595], [6.726, 3.243, 12.224], [6.383, 5.166, 15.165], [0.27, 0.917, 16.545], [4.864, 2.018, 17.973], [8.396, 6.632, 18.014], [5.867, 0.354, 17.383], [2.897, 5.679, 17.759], [9.548, 2.218, 15.649], [1.012, 6.149, 15.306]]}, "structure_after_r2SCAN": {"cell_angstrom": [10.5, 10.5, 29.0], "elements": "O O Si O O O O O O O Si O O O Si Si O O Si Si O O Si Si O O Si O Si Si O Si Si Si Si Si O Si Si O Si O Si O O O O O Si O O O O O O Si O O O O O O O Si O O Si O O O O O Hf O O Hf O O O O O Hf Hf Hf O Hf O O O O Hf O O O Hf O O Hf Hf O O O O O O O Hf O O O Hf Hf Hf O O O O O O O O Hf O O O Hf Hf Hf O Hf O Hf O O Hf O O O O Hf Hf Hf O O O O O Mg Mg O Mg O O Mg Mg O O Mg Ta O O Ta O", "tags": "0101110100101101000010010111110001110000000001010000111101111101111110002112122122111122222122111122112112122111211221212211211212222112112212211111111111111111111", "positions_angstrom": [[8.918, 8.432, 8.596], [3.294, 0.06, 12.459], [9.775, 1.052, 7.363], [7.898, 10.118, 10.362], [9.917, 8.364, 10.968], [5.581, 0.793, 11.252], [4.837, 8.443, 8.194], [5.298, 10.496, 15.095], [6.283, 1.078, 8.81], [0.777, 1.049, 6.775], [10.133, 7.124, 14.866], [5.702, 6.305, 5.766], [0.7, 0.552, 11.41], [5.004, 6.43, 10.153], [7.134, 6.383, 6.638], [2.098, 9.803, 13.26], [3.78, 4.45, 5.511], [2.109, 9.531, 5.651], [1.842, 8.138, 6.492], [5.511, 2.351, 8.165], [10.4, 8.688, 15.1], [2.535, 3.349, 7.465], [4.111, 5.93, 6.162], [8.793, 3.483, 10.665], [6.579, 3.515, 7.942], [9.874, 6.96, 13.27], [0.462, 1.443, 10.144], [3.198, 6.016, 11.899], [0.275, 7.489, 12.01], [8.559, 8.635, 10.162], [4.159, 5.885, 7.786], [8.142, 3.76, 7.664], [2.794, 3.078, 9.034], [6.851, 4.489, 16.421], [1.99, 5.02, 11.462], [6.503, 7.927, 12.21], [8.94, 2.442, 7.063], [2.239, 0.499, 6.349], [9.228, 8.556, 7.006], [8.087, 7.658, 6.236], [5.133, 6.892, 8.629], [8.111, 5.044, 6.639], [3.501, 2.99, 6.2], [4.367, 2.756, 9.234], [4.866, 2.257, 6.69], [10.28, 2.818, 10.827], [2.849, 6.98, 5.843], [5.06, 4.238, 12.009], [3.508, 9.333, 8.524], [3.264, 0.193, 7.63], [6.653, 6.576, 8.181], [2.259, 8.384, 8.061], [7.436, 7.708, 10.899], [0.786, 6.109, 11.297], [6.145, 2.69, 13.957], [4.423, 10.151, 11.403], [0.204, 7.961, 6.549], [2.36, 4.303, 10.038], [7.66, 2.198, 10.772], [5.742, 6.554, 12.643], [5.251, 8.866, 11.849], [1.472, 8.481, 12.521], [8.663, 4.085, 9.175], [6.894, 0.854, 10.284], [3.618, 9.803, 10.041], [8.276, 4.343, 11.862], [4.76, 5.749, 11.604], [1.867, 1.843, 9.456], [1.169, 0.423, 14.023], [9.102, 10.183, 6.754], [2.8, 1.732, 5.418], [9.939, 0.973, 8.983], [10.182, 8.664, 23.196], [4.441, 9.036, 18.482], [7.026, 5.475, 17.716], [6.682, 3.416, 23.199], [0.53, 3.219, 18.951], [1.435, 4.709, 23.571], [3.182, 1.94, 21.809], [4.97, 5.676, 19.948], [10.18, 9.915, 21.613], [3.182, 3.414, 23.197], [1.13, 9.888, 15.952], [1.768, 2.419, 17.466], [8.613, 0.609, 19.851], [10.24, 9.868, 19.5], [8.432, 2.27, 23.623], [3.182, 7.191, 21.811], [6.683, 7.19, 21.811], [8.43, 9.959, 23.571], [8.432, 6.078, 22.098], [1.328, 0.653, 19.876], [10.183, 7.193, 21.807], [1.431, 2.268, 23.621], [4.33, 9.514, 16.541], [6.535, 2.786, 19.135], [8.362, 1.113, 15.364], [6.781, 7.404, 15.239], [3.182, 8.665, 23.198], [4.932, 2.268, 23.622], [4.766, 0.796, 19.998], [8.82, 6.745, 15.796], [10.182, 1.942, 21.81], [10.309, 2.982, 14.091], [8.394, 5.697, 19.811], [4.933, 7.518, 23.623], [1.706, 4.306, 14.774], [6.681, 9.914, 21.614], [10.181, 4.666, 21.616], [8.23, 3.658, 16.279], [3.254, 4.974, 19.427], [6.43, 1.496, 15.453], [6.683, 8.663, 23.198], [1.418, 5.87, 19.975], [10.201, 6.254, 17.994], [4.928, 4.709, 23.571], [8.429, 4.71, 23.573], [3.392, 5.277, 14.679], [6.682, 1.941, 21.811], [3.322, 3.189, 18.618], [8.434, 7.518, 23.623], [4.932, 0.828, 22.098], [8.795, 8.286, 19.324], [2.836, 0.485, 17.452], [3.182, 4.665, 21.613], [3.13, 10.079, 19.464], [6.673, 0.882, 19.34], [1.431, 0.829, 22.096], [5.69, 3.352, 16.481], [4.932, 6.079, 22.098], [4.931, 9.959, 23.571], [8.431, 0.83, 22.098], [6.682, 4.664, 21.615], [1.645, 8.598, 19.694], [1.438, 7.379, 18.158], [1.43, 9.959, 23.569], [0.469, 3.769, 16.463], [2.429, 8.423, 16.79], [3.182, 9.913, 21.614], [10.182, 3.414, 23.199], [10.259, 4.831, 19.528], [1.431, 6.079, 22.098], [1.431, 7.518, 23.623], [4.891, 7.769, 15.69], [7.231, 8.183, 17.071], [1.747, 3.925, 12.677], [7.239, 8.364, 13.578], [3.022, 7.115, 15.248], [4.978, 4.294, 14.167], [2.751, 9.169, 14.644], [0.75, 1.975, 12.728], [2.677, 2.846, 15.742], [0.15, 9.155, 17.677], [6.656, 4.697, 19.624], [6.7, 3.275, 12.232], [6.463, 5.397, 15.131], [0.264, 1.19, 16.656], [4.918, 2.43, 17.974], [8.384, 7.044, 18.028], [5.955, 0.753, 17.485], [2.836, 6.007, 17.824], [9.637, 2.5, 15.706], [0.99, 6.278, 15.236]]}, "run_times": ["melt and quench of 2 cells with the learned potential PET-MAD, 64 runs (163 atoms): 2,509 to 5,820 s each on 4 vCPUs (AMD EPYC, Intel Xeon).", "r²SCAN relaxation, 128 runs (163 atoms): 96 to 949 s each on 16 vCPUs (AMD EPYC, Intel Xeon).", "HSE06 single point, 4 runs (163 atoms): 372 to 1,101 s each on 16 vCPUs (AMD EPYC, Intel Xeon)."]}